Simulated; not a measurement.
{"formula": "LiDySe2", "space_group": "R-3m", "property": "elastic stiffness", "method": {"name": "r²SCAN, from the stresses under strains of about 1% with the atoms relaxed, at 0 K", "program": "our DFT code", "known_error": "In our tests of r²SCAN on semiconductors and insulators without moments, the bulk modulus was typically 6% from the measured one (167 crystals), and the shear modulus 4%, mostly too high (57)."}, "notes": ["The constants are the independent ones, in Voigt's notation, with x along a and y in the plane of a and b.", "The first three moduli are a polycrystal's, as Hill's means of Reuss's and Voigt's bounds, and they give the sound speeds and the Debye temperature. The hydrostatic bulk modulus is a single crystal's, in the limit of zero pressure. The minimum conductivity is Cahill's estimate of what vibrations alone would carry in the same solid fully disordered, at high temperature, and isn't the crystal's.", "An elastically stable crystal can still have unstable vibrations.", "With 4f held in the core, any softening from those electrons' order or their response to a strain is left out. In our tests on 19 such crystals of trivalent lanthanides, eight of them elements, the bulk modulus was typically 4% from the measured one.", "The remaining notes are on the crystal's structure and ground state.", "Dy is calculated as trivalent, with its 4f electrons held in the core, so their moment and levels are left out. Its PAW file is pslibrary's, regenerated with an added f projector that was set by agreement with VASP.", "The gap in r²SCAN is typically 20 to 30% too narrow, by our tests."], "caution": "The crystal's structure or ground state is in some doubt; see the notes after the results.", "structure": {"cell": {"a": 4.054, "c": 19.463}, "sites": [["Li", "3a", 0, 0, 0], ["Dy", "3b", 0, 0, 0.5], ["Se", "6c", 0, 0, 0.2504]], "relaxed_in": "r²SCAN", "starting_structure": "a calculated one from the Materials Project"}, "values": {"bulk_modulus_GPa": 44.7, "shear_modulus_GPa": 27.3, "young_modulus_GPa": 68.1, "poisson_ratio": 0.25, "elastically_stable": true, "elastic_constants_GPa": {"C11": 102, "C12": 27.5, "C13": 20.4, "C33": 69.7, "C44": 19.1, "C14": -3.3}, "density_g_per_cm3": 5.89, "hydrostatic_bulk_modulus_GPa": 43.8, "bulk_modulus_bounds_GPa": [43.8, 45.7], "shear_modulus_bounds_GPa": [25.8, 28.9], "universal_anisotropy_index": 0.64, "bulk_over_shear_modulus": 1.64, "young_moduli_along_x_y_z_GPa": [90.7, 90.7, 63.3], "linear_compressibilities_along_x_y_z_per_TPa": [6.0, 6.0, 10.8], "longitudinal_sound_speed_km_per_s": 3.71, "transverse_sound_speed_km_per_s": 2.15, "mean_sound_speed_km_per_s": 2.39, "debye_temperature_K": 250, "minimum_lattice_thermal_conductivity_W_per_m_K": 0.55}, "ground_state": {"method": "r²SCAN", "program": "our DFT code", "energy_above_hull_meV_per_atom": 0, "magnetic_order_without_4f_moments": "none"}, "notes_on_the_results": {"notes": ["The remaining notes are on the crystal's structure and ground state.", "Learned potentials relaxed some other structures of this formula and put them higher, and DFT didn't calculate them, so one may still be lower."]}, "run_times": {"this_property": ["Our DFT code, r²SCAN relaxation in a fixed cell for the elastic constants, 5 runs (4 atoms, 196 k-points): from 9 s (1 step) to 16 s (3 steps) on 4 vCPUs (Intel Xeon), summing to 73 s."]}}